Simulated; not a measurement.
{"formula": "Mo3Al", "space_group": "Pm-3n", "property": "phonon-limited electrical resistivity", "method": {"name": "Harmonic phonons and their coupling to the electrons by linear response in r²SCAN, without spin–orbit coupling, and then the Boltzmann equation, whose result our own script scales to the converged plasma energy", "program": "dft", "known_error": "In our tests it gave 0.35 to 1.6 times the measured resistivities of 37 compounds, and typically 0.85 times."}, "notes": ["The mesh of phonons stands for a supercell 15 Å wide. The electrons' smearing of 0.4 eV, with which the phonons were calculated, can hide a weak charge-density wave. For the sums over the Fermi surface, the phonons and their coupling were interpolated onto a much denser mesh.", "The wire is a square one along an edge of the cubic cell, whose walls scatter every electron diffusely. Wires in other directions may differ: in our two tests on cubic metals, they gave up to 7% more in NiAl, and about twice as much in ReO₃.", "In our tests on 20 superconductors, λ in r²SCAN was typically 1.5 times the value inferred from experiment."], "caution": "Some of these results are doubtful; see the notes after them.", "values": {"resistivity_300K_microohm_cm": 21, "resistivity_rise_300K_percent_per_K": 0.39, "resistivity_77K_microohm_cm": 2.2, "resistivity_of_8nm_wire_along_best_of_three_axes_300K_microohm_cm": 45, "current_weighted_mean_free_path_300K_nm": 7.3, "drude_lifetime_300K_fs": 13, "electronic_thermal_conductivity_by_wiedemann_franz_300K_W_per_m_K": 34, "plasma_energy_eV": 4.2, "root_mean_square_fermi_speed_1e6_m_per_s": 0.5, "states_of_both_spins_at_fermi_level_per_eV_per_atom": 0.41, "electron_phonon_coupling_lambda": 0.33, "transport_electron_phonon_coupling": 0.34, "phonon_energy_below_which_half_of_the_transport_coupling_lies_meV": 24, "phonon_energy_below_which_half_of_the_resistivity_at_77K_lies_meV": 23}, "measured": ["Measured: resistivity 45.9 μΩ cm (293 K)."], "structure": {"cell": {"a": 4.946}, "sites": [["Mo", "6c", 0.25, 0, 0.5], ["Al", "2a", 0, 0, 0]], "relaxed_in": "r²SCAN", "starting_structure": "a calculated one from the Materials Project"}, "ground_state": {"method": "r²SCAN", "program": "dft", "energy_above_hull_meV_per_atom": 0, "magnetic_order": "none"}, "notes_on_the_results": {"notes": ["The density of states is averaged over much less than 0.1 eV, and a mean over that range differs from it.", "In μΩ cm, the resistivity is 1207 times the transport coupling, λ_tr, over the square of the plasma energy in eV, times 0.92 for how fully 300 K excites the phonons, and times 1.00 for the rest: the current favours the states that scatter least, and the bands change within kT of the Fermi level. The rise with temperature and the value at 77 K are by Ziman's formula, which at 77 K lay 10 to 80% above the full Boltzmann equation in our tests.", "The mean free path isn't scaled to the converged plasma energy, and its convergence with the mesh for the Fermi surface wasn't checked. With an eighth of the points on the mesh for the Fermi surface, the resistivity comes out 3% higher, and the wire's differs by 11%. The full mesh's density of states is within 3% of the converged one. The phonons' own mesh wasn't refined. The phonons were calculated directly at none of the wavevectors that would double the primitive cell, so an instability there could be missed."]}, "run_times": {"this_property": ["r²SCAN single point, 2 runs (8 atoms): 3 s (5×5×5 k-mesh) and 7 s (686 k-points) on 4 vCPUs.", "r²SCAN relaxation (8 atoms, 500 k-points, 2 steps): 6 s on 4 vCPUs (AMD EPYC).", "r²SCAN DFPT electron–phonon coupling with its ground state, Boltzmann resistivity and Eliashberg equations (8 atoms, 6×6×6 k-mesh, 3×3×3 q-mesh, 18×18×18 fine k- and q-mesh): 37 min on 16 vCPUs (AMD EPYC).", "Together these used 9.8 vCPU-hours."]}}